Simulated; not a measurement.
{"formula": "KLi2Sb3S6", "space_group": "C2/m", "property": "effective masses", "method": {"name": "r²SCAN without spin–orbit coupling or phonons, as the bare bands' conductivity masses, averaged over each edge's carriers at 300 K", "program": "The DFT code and BoltzTraP2 26.3.1", "known_error": "In our tests against HSE06 with spin–orbit coupling, r²SCAN's mean masses were 8% off for the electrons of 12 semiconductors and 13% off for the holes of nine, which were mostly too light."}, "notes": ["A carrier's mass is the harmonic mean over directions.", "The distance to the next band is the least at one k-point, among the states within 0.1 eV of the edge.", "Spin–orbit coupling on its heavy atoms can change the masses markedly.", "Coordinates of k are in the reciprocal axes of the conventional cell."], "caution": "The crystal's structure or ground state is in some doubt; see the notes after the results.", "structure": {"cell": {"a": 17.153, "b": 3.937, "c": 8.444, "beta": 100.51}, "sites": [["K", "2a", 0, 0, 0], ["Li", "4i", 0.3331, 0, 0.7078], ["Sb", "2c", 0, 0, 0.5], ["Sb", "4i", 0.3309, 0, 0.1697], ["S", "4i", 0.1675, 0, 0.6236], ["S", "4i", 0.186, 0, 0.1159], ["S", "4i", 0.4752, 0, 0.7081]], "relaxed_in": "r²SCAN", "starting_structure": "a calculated one from the Alexandria database"}, "values": {"electron_mass_mₑ": 0.41, "electron_masses_by_direction_mₑ": {"along b": 0.19, "at 20° from the normal to the ab plane": 0.56, "at 4° from [10−1]": 2.7}, "electron_density_of_states_mass_mₑ": 0.57, "effective_density_of_conduction_states_at_300_K_per_cm3": 1.1e+19, "conduction_bottom_at": "zone-boundary point k = (1, 0, −0.5)", "distance_to_the_next_conduction_band_eV": 0.75, "hole_mass_mₑ": 0.95, "hole_masses_by_direction_mₑ": {"along b": 0.38, "at 3° from the normal to the ab plane": 2.5, "at 3° from a": 8.1}, "hole_density_of_states_mass_mₑ": 2.7, "effective_density_of_valence_states_at_300_K_per_cm3": 1.1e+20, "valence_top_at": "near k = (0.02, 0.22, −0.03)", "distance_to_the_next_valence_band_eV": 0.87}, "ground_state": {"method": "r²SCAN", "program": "dft", "energy_above_hull_meV_per_atom": 70, "magnetic_order": "none"}, "notes_on_the_results": {"notes": ["The remaining notes are on the crystal's structure and ground state.", "Without spin–orbit coupling, a narrow gap in r²SCAN of a compound of Sb, Te, Hg or Tl can be too wide as well as too narrow."]}, "run_times": {"this_property": ["r²SCAN single point with band energies, 6 runs (12 atoms, 96 k-points): from 7 s (bands at 60 k-points) to 26 s (bands at 320 k-points) on 16 vCPUs (Intel Xeon), summing to 1.8 min.", "r²SCAN single point with band energies (12 atoms, 96 k-points, bands at 1 k-point): 21 s on 4 vCPUs (Intel Xeon).", "BoltzTraP2, band interpolation and Boltzmann transport (12 atoms, 2 bands, 737 irreducible k-points): 27 s on 4 vCPUs (AMD EPYC).", "Together these used 32 vCPU-minutes."]}}